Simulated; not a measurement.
{"formula": "Li4NpO5", "space_group": "I4/m", "property": "magnetic ordering temperature, exchange couplings and magnons", "method": {"name": "r²SCAN+U (U = 1 eV on Np) fit to collinear orders' energies, with a classical Monte Carlo", "program": "The DFT code and UppASD 6.0.2", "known_error": "Our tests had too few crystals with such spins to give its error."}, "notes": ["The couplings are from the energies of collinear orders, with the relaxed crystal held. 18 runs were made, in cells of up to 40 atoms. The k-meshes have 24 to 60 points.", "The Curie–Weiss temperature is much rougher than an ordering temperature, and can have the wrong sign where couplings compete.", "With the same couplings, quantum spins S would have mean-field and Curie–Weiss temperatures (S + 1)/S times as large as these classical ones.", "With a U the couplings and magnons may still be too strong. Classical spins order too low, which can hide that in the temperature.", "The remaining notes are on the crystal's structure and ground state.", "The ground state's moments on neptunium are the spins alone, without the orbital moments that spin–orbit coupling brings. The real moments on neptunium, and their order, may be quite different, or they may vanish.", "With spin–orbit coupling a gap in r²SCAN+U is usually too narrow, so it needn't be nearer the real one than the gap without.", "r²SCAN+U can choose the wrong magnetic order, or give one to a crystal that really has none."], "caution": "Some of these results are doubtful; see the notes after them.", "values": {"neel_temperature_K": null}, "structure": {"cell": {"a": 6.655, "c": 4.42}, "sites": [["Li", "8h", 0.1886, 0.4154, 0], ["Np", "2a", 0, 0, 0], ["O", "2b", 0, 0, 0.5], ["O", "8h", 0.0871, 0.7131, 0]], "relaxed_in": "r²SCAN+U (U = 1 eV on Np)", "starting_structure": "a calculated one from the Materials Project"}, "ground_state": {"method": "r²SCAN+U", "program": "dft", "energy_above_hull_meV_per_atom": 0, "magnetic_order": "antiferromagnetic"}, "notes_on_the_results": {"notes": ["Because of the f moments of Np, none of the figures below is given as a value.", "They are fitted to E = −Σ J e·e over pairs of unit vectors, so a positive J favours parallel spins. There are 6 couplings, out to 8.8 Å, which take in those of longer bonds. The fit misses the energies by 0.00 meV per spin, where those energies span 4.6 meV per spin. The spins are Np 1.0 μB, by the orders' net moments. Spin–orbit coupling is left out, and the functional describes the f moments of Np badly, so what follows may be far from the truth.", "The chief couplings in meV, each with the first atom's number of such neighbours and how their spins lie: Np–Np −2.00 (2 at 4.42 Å, opposed), +0.09 (8 at 5.20 Å, half opposed), −0.07 (4 at 6.66 Å, opposed), 0.00 (8 at 7.99 Å, parallel), 0.00 (8 at 8.13 Å, half opposed), −0.04 (2 at 8.84 Å, parallel).", "All of one atom's couplings add up to: Np +4.19 meV. In such a sum each counts as positive where it favours this order. In the model, parallel spins lie 3.9 meV per spin above this order, with the structure held.", "In the model this order is stable against every small turn, so no spiral, canting or other order lies lower.", "In a classical Monte Carlo (UppASD) it orders at 5.4 K, against 16 K in mean field. The Curie–Weiss temperature is −14 K.", "Magnons, by UppASD's linear spin-wave theory without anisotropy: their band is 8.7 meV wide, and long waves travel at 5.1 km/s in the fastest direction and 1.5 in the slowest."]}, "run_times": {"this_property": ["r²SCAN+U single point, 14 runs (spin-polarised): from 15 s (20 atoms, 60 k-points) to 37 s (40 atoms, 32 k-points) on 16 vCPUs (AMD EPYC), summing to 6.0 min.", "r²SCAN+U single point, 4 runs (20 atoms, spin-polarised): from 20 s (48 k-points) to 29 s (50 k-points) on 4 vCPUs (AMD EPYC), summing to 95 s.", "UppASD, classical Heisenberg Monte Carlo temperature scan with the model's ground state and spin waves (4 spins and 64 couplings per cell, supercells of some thousands of spins): 22 s on 16 vCPUs (AMD EPYC).", "Together these used 1.8 vCPU-hours."]}}